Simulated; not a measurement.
{"formula": "RuPS", "space_group": "P2_1/c", "property": "point defect", "of": {"defect": "Br on S's site"}, "method": {"name": "DD-RSH-CAM supercell at one k-point, with the atoms held where r²SCAN left them after a search in PBEsol, and corrected for its size", "program": "VASP 6.6.1, with our DFT code for the band gap and the permittivities, and pydefect 0.10.1 for the correction", "known_error": "Seventeen donors' levels were 0.19 eV from measured ones on average, but the six deeper than 0.1 eV were 0.4 off and the worst 1.7."}, "notes": ["Charges from +1 to −1 were calculated, in a supercell of 72 atoms whose images lie 11.0 Å apart. There, at one mean-value k-point, away from Γ, VASP relaxed eleven defect structures with PBEsol, and then, with r²SCAN, the best at each charge that the defect held. A relaxation stops, often at its first step in the second functional, once it is predicted to gain under 4 meV more in the first or 8 meV in the second, and that gain is counted. One that runs out of steps may have up to 50 meV left. The size correction (after Kumagai and Oba) uses a static permittivity of 22 to 25 by axis.", "VASP then ran DD-RSH-CAM on three of the defect's structures and on the perfect cell, with the atoms held. Those are the states that were stable in r²SCAN or might become so, and the hybrid hasn't tested any other charge. The valence-band top is the perfect cell's highest level, moved by r²SCAN's step from its k-point to the true top, and the gap of 1.0 eV is DD-RSH-CAM's by our DFT code. DD-RSH-CAM's share of exact exchange falls from 100% at short range to 6% at long range, which is the inverse of the crystal's electronic permittivity, and is half way between at 0.3 Å. Where a band edge is made of d levels whose shell isn't full, DD-RSH-CAM's gap can be far too wide: by 1 to 3 eV in the monoxides from MnO to NiO (Liu et al., 2020, J. Phys.: Condens. Matter 32, 015502). In our tests it is 0.7 eV too wide in TiO₂, whose shell is empty, and in LiCoO₂, whose cobalt has no moment, it is 6.5 eV where HSE06 gives 4.2.", "Only the nearest neighbours are listed, so longer bonds may be left out."], "caution": "The crystal's structure or ground state is in some doubt; see the notes after the results.", "structure": {"cell": {"a": 5.747, "b": 5.772, "c": 5.812, "beta": 110.7}, "sites": [["Ru", "4e", 0.226, 0.0023, 0.2073], ["P", "4e", 0.3489, 0.1216, 0.6278], ["S", "4e", 0.1646, 0.6211, 0.309]], "relaxed_in": "r²SCAN", "starting_structure": "a calculated one from the Materials Project"}, "values": {"host_band_gap_eV": 1.04, "stable_charges": [1, 0, -1], "transition_levels": [{"charges": "+1/0", "above_valence_band_eV": 0.47, "below_conduction_band_eV": 0.58}, {"charges": "0/-1", "above_valence_band_eV": 0.79, "below_conduction_band_eV": 0.26}]}, "ground_state": {"method": "r²SCAN", "program": "our DFT code", "energy_above_hull_meV_per_atom": 92, "magnetic_order": "none"}, "notes_on_the_results": {"notes": ["As the Fermi level rises through the gap, the defect's charge goes from +1 to 0, then −1. (+1/0) lies 0.47 eV above the valence-band top and 0.58 eV below the conduction-band bottom. (0/−1) lies 0.79 eV above the valence-band top and 0.26 eV below the conduction-band bottom.", "Counting from the valence-band top, the study from r²SCAN's energies, in HSE06's gap of 1.2 eV, has (+1/0) at 0.84 eV; (0/−1) at 1.11 eV. That puts (+1/0) 0.40 eV and (0/−1) 0.13 eV below HSE06's conduction-band bottom.", "At a charge of +1, it has 3 Ru at 2.41 Å and 1 P at 2.44 Å, where S had 1 P at 2.23 Å and 3 Ru at 2.33 Å. At a charge of 0, with one unpaired electron and 68% of the atoms' spin on two Ru, it has 1 P at 2.42 Å and 3 Ru at 2.43 to 2.47 Å, where S had 1 P at 2.23 Å and 3 Ru at 2.33 Å. At a charge of −1, it has 1 P at 2.41 Å and 3 Ru at 2.45 to 2.51 Å, where S had 1 P at 2.23 Å and 3 Ru at 2.33 Å.", "The remaining notes are on the crystal's structure and ground state.", "The crystal lies 92 meV per atom above another structure of this formula, one from our own calculations in space group P2_1/c too but with its atoms arranged differently.", "At its size, the gap in r²SCAN is typically 20 to 40% too narrow, by our tests, and can be under half the real one."]}, "run_times": {"this_property": ["Our DFT code, r²SCAN DFPT permittivity and Born charges with their ground state (12 atoms, 150 k-points, further k-points of its own for the field's response): 31 s on 16 vCPUs (AMD EPYC).", "Our DFT code, RPA@r²SCAN dielectric matrix at one q-point with its ground state (12 atoms, 4 k-points, 752 empty bands, 150 eV screening cutoff): 13 s on 16 vCPUs (AMD EPYC).", "Our DFT code, DD-RSH-CAM single point, 2 runs (12 atoms, 90 k-points): 78 to 95 s each on 16 vCPUs (AMD EPYC).", "Our DFT code, DD-RSH-CAM's screened stand-in single point with band energies (12 atoms, 90 k-points, bands at 5 k-points): 3.3 min on 16 vCPUs (AMD EPYC).", "Our DFT code, r²SCAN single point (12 atoms, 48 k-points): 8 s on 4 vCPUs (AMD EPYC).", "Our DFT code, HSE06 single point with band energies (12 atoms, 90 k-points, bands at 5 k-points): 2.1 min on 16 vCPUs (AMD EPYC).", "Our DFT code, r²SCAN single point with band energies (12 atoms, 96 k-points, bands at 4 k-points): 9 s on 4 vCPUs (AMD EPYC).", "Our DFT code, r²SCAN DFPT Γ-point phonons, permittivity and Born charges with their ground state (12 atoms, 150 k-points, further k-points of its own for the field's response): 54 s on 16 vCPUs (AMD EPYC).", "pydefect, finite-size charge corrections, 12 runs: 2 to 3 s each on 4 vCPUs (Intel Xeon), summing to 25 s.", "Its runs, timed or not, include those on the perfect crystal, and the semilocal search for the defect's structures."]}}